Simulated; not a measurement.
{"formula": "YMg14Hf", "space_group": "Amm2", "property": "relaxed structure and formation energy", "method": {"name": "r²SCAN", "program": "dft", "known_error": "On alloys and other crystals with few anions or none in our tests, it missed measured formation enthalpies by 0.05 eV per atom and volumes by 1.5% on average. Its competing phases and elements may have used any of our builds. Put on one zero, their energies agreed within 0.13 meV per atom in nine of ten, but about one magnetic run in fifty ended in another state."}, "notes": ["A learned potential took the relaxation's first steps, and DFT finished it. No distortion of lower symmetry was looked for, except any that an order of spins or orbitals brings, so the crystal may be unstable against one.", "The values with spin–orbit coupling rest on a further run, with no atom moved. All the others leave it out.", "The hull is built from a list of measured and predicted phases of these elements, in the same method. Most of those were relaxed by a learned potential and then loosely by DFT, which in a few left the potential's cell as it was.", "In our tests the cohesive energies of 22 transition metals missed by 0.4 eV per atom on average, and a compound carries its elements' errors in proportion.", "The states at the Fermi level are averaged over about 0.1 eV.", "A label such as Mg1 counts that element's sites, in the structure's order.", "The formation energy is relative to hcp Y (ferromagnetic in r²SCAN, unlike the real metal; the moments lower that metal by about 40 meV per Y atom), hcp Mg and hcp Hf.", "The relaxed crystal is itself among the listed phases, one from the Materials Project."], "caution": "Some of these results are doubtful; see the notes after them.", "structure": {"cell": {"a": 10.319, "b": 6.406, "c": 11.275}, "sites": [["Y", "2a", 0, 0, 0], ["Mg", "2b", 0.5, 0, 0.0022], ["Mg", "2b", 0.5, 0, 0.503], ["Mg", "4c", 0.2436, 0, 0.343], ["Mg", "4c", 0.2552, 0, 0.8338], ["Mg", "4d", 0, 0.2468, 0.2524], ["Mg", "4e", 0.5, 0.2467, 0.254], ["Mg", "8f", 0.2536, 0.2471, 0.588], ["Hf", "2a", 0, 0, 0.5132]], "relaxed_in": "r²SCAN", "before_relaxation": {"source": "a calculated one from the Alexandria database", "space_group": "Amm2", "cell": {"a": 10.404, "b": 6.369, "c": 11.366}, "sites": [["Y", "2a", 0, 0, 0], ["Mg", "2b", 0.5, 0, 0.0036], ["Mg", "2b", 0.5, 0, 0.5036], ["Mg", "4c", 0.2429, 0, 0.346], ["Mg", "4c", 0.2552, 0, 0.8377], ["Mg", "4d", 0, 0.2471, 0.2527], ["Mg", "4e", 0.5, 0.247, 0.2545], ["Mg", "8f", 0.252, 0.2468, 0.5912], ["Hf", "2a", 0, 0, 0.5121]]}}, "values": {"formation_energy_eV_per_atom": 0.053, "energy_above_hull_meV_per_atom": 79, "cohesive_energy_eV_per_atom": 2.1, "band_gap_eV": 0.0, "states_at_fermi_level_per_eV_per_atom": 0.53, "unenhanced_sommerfeld_coefficient_mJ_per_K2_per_mol_of_atoms": 1.25, "density_g_per_cm3": 2.71, "volume_Å3_per_atom": 23.29, "magnetic_order": "none", "formation_energy_with_spin_orbit_eV_per_atom": 0.052, "band_gap_with_spin_orbit_eV": 0.0, "states_at_fermi_level_with_spin_orbit_per_eV_per_atom": 0.53, "dimensions_of_bonding": 3, "is_polar": true, "nearest_neighbours_Å": {"Mg–Mg": 3.13, "Mg–Hf": 3.15, "Y–Hf": 3.21}, "neighbours": {"Y": "2 Hf at 3.21 Å and 10 Mg (8 at 3.23 and 2 at 3.26 Å) [anticuboctahedron]", "Mg1, Mg2 and Mg6": "12 Mg at 3.13 to 3.26 Å [anticuboctahedron]", "Mg3": "11 Mg at 3.14 to 3.30 Å and 1 Hf at 3.16 Å [anticuboctahedron]", "Mg4": "11 Mg at 3.13 to 3.29 Å and 1 Y at 3.23 Å [anticuboctahedron]", "Mg5": "8 Mg at 3.14 to 3.24 Å, 2 Hf at 3.15 and 3.34 Å and 2 Y at 3.23 and 3.26 Å [anticuboctahedron]", "Mg7": "10 Mg at 3.14 to 3.30 Å, 1 Hf at 3.17 Å and 1 Y at 3.23 Å [anticuboctahedron]", "Hf": "10 Mg at 3.15 to 3.34 Å and 2 Y at 3.21 Å [anticuboctahedron]"}, "lowest_mixture_of_other_formulas": [{"formula": "Mg", "share_of_atoms": 0.594}, {"formula": "Y2Mg7", "space_group": "Cmcm", "share_of_atoms": 0.281, "formation_energy_eV_per_atom": -0.092, "structure_is_by_analogy": true}, {"formula": "MgHf", "space_group": "P4/nmm", "share_of_atoms": 0.125, "formation_energy_eV_per_atom": -0.007, "structure_is_from": "Alexandria"}], "energy_above_that_mixture_meV_per_atom": 79}, "notes_on_the_results": {"notes": ["Learned potentials relaxed some other structures of this formula and put them higher, and DFT didn't calculate them, so one may still be lower. The nearest is in space group P-6m2, and is estimated to lie about 5 meV per atom higher.", "No lower state came from starting with parallel or opposed spins."]}, "run_times": {"relaxation_and_ground_state": ["The learned potential PET-MAD, first guess at the structure, which DFT may not use (16 atoms): 11 s on 4 vCPUs (AMD EPYC).", "r²SCAN single point, 5 runs (16 atoms): from 13 s (96 k-points, light settings) to 22 s (24 k-points, spin-polarised) on 4 vCPUs (AMD EPYC), summing to 85 s.", "r²SCAN single point, 8 runs: from 11 s (16 atoms, 96 k-points, spin-polarised, light settings) to 66 s (32 atoms, 54 k-points, spin-polarised, light settings) on 16 vCPUs (AMD EPYC), summing to 4.6 min.", "r²SCAN relaxation, 2 runs (16 atoms): 21 s (108 k-points, 11 steps) and 1.9 min (576 k-points, 6 steps) on 16 vCPUs.", "r²SCAN single point with band energies (16 atoms, 120 k-points, bands at 123 k-points): 35 s on 16 vCPUs (Intel Xeon).", "r²SCAN single point with density of states (16 atoms, 75 k-points, 600-point k-mesh for the density of states): 12 s on 16 vCPUs (AMD EPYC).", "r²SCAN+SOC single point with density of states (16 atoms, 75 k-points, 600-point k-mesh for the density of states): 97 s on 16 vCPUs (Intel Xeon).", "Together these used 2.6 vCPU-hours."]}}